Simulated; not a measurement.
{"formula": "PbN2S2", "space_group": "P2_12_12_1", "property": "Bader charges", "method": {"name": "r²SCAN+rVV10, with Bader's analysis of the density", "program": "our DFT code", "known_error": "In our tests on over 100 crystals, our DFT code's and VASP's mean charges of an element differed by 0.01 e in the median, and by about 0.3 e at most, in perchlorates, where our DFT code's match a calculation with all the electrons."}, "notes": ["Sites are numbered by element in the order of the structure's list, and are given only where an element's atoms differ by 0.05 e or more.", "A Bader charge is not an oxidation state: in a salt it's usually smaller, and in an alloy it also counts how the atoms share the space.", "Our own script averages the atoms' charges, and gives any maximum of the density on a bond between two like atoms of a non-metal or metalloid to those atoms.", "The values leave out spin–orbit coupling."], "caution": "The crystal's structure or ground state is in some doubt; see the notes after the results.", "values": {"mean_charges_e": {"Pb": 1.19, "N": -1.5, "S": 0.91}, "charges_of_unlike_sites_e": {"N1": -1.56, "N2": -1.44, "S1": 0.06, "S2": 1.75}, "mean_basin_volumes_Å3": {"Pb": 25.0, "N": 15.1, "S": 21.5}}, "structure": {"cell": {"a": 4.132, "b": 7.465, "c": 12.718}, "sites": [["Pb", "4a", 0.0993, 0.1359, 0.1191], ["N", "4a", 0.0139, 0.4057, 0.0188], ["N", "4a", 0.1966, 0.4107, 0.6694], ["S", "4a", 0.0562, 0.5995, 0.7267], ["S", "4a", 0.0865, 0.5893, 0.0685]], "relaxed_in": "r²SCAN+rVV10", "starting_structure": "a calculated one from the Materials Project"}, "ground_state": {"method": "r²SCAN+rVV10", "program": "our DFT code", "energy_above_hull_meV_per_atom": 502, "magnetic_order": "none"}, "notes_on_the_results": {"notes": ["The remaining notes are on the crystal's structure and ground state.", "Learned potentials relaxed some other structures of this formula and put them higher, and DFT didn't calculate them, so one may still be lower.", "Spin–orbit coupling narrows the gap in r²SCAN+rVV10 little, if at all. In our tests on such compounds of Pb, Bi or Po, that gap was typically 20 to 30% narrower than HSE06's, which may itself be too wide."]}, "run_times": {"this_property": ["Our DFT code, r²SCAN+rVV10 single point with Bader charges (20 atoms, 135 k-points): 16 s on 16 vCPUs (AMD EPYC)."]}}